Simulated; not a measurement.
{"formula": "Na8SnSi6O18", "space_group": "R-3m", "property": "large polarons", "method": {"name": "r²SCAN, by Fröhlich's model and Feynman's solution of it, from the band masses, the Born charges and the vibrations at Γ", "program": "dft", "known_error": "In our tests on six simple semiconductors and halides, the electrons' coupling lay within 20% of the value that follows from measurements in five (listed by Devreese, arXiv:cond-mat/0004497) and was half of it in CuCl (whose measured phonon we took from memory), and holes, edges of d or f bands and compounds of Pb, Bi or Po weren't tested."}, "notes": ["Spin–orbit coupling is left out. Where an edge is made of the levels of Sn, other than s levels, it can change that carrier's mass severalfold, and the other values change with the mass.", "Masses are in electron masses, at the polar phonons' energy from each band edge, and α is the Fröhlich coupling. The model leaves out short-range forces, which can trap a carrier whatever its α.", "Here k is in the reciprocal vectors of the cell that is given.", "The remaining notes are on the crystal's structure and ground state.", "The gap in r²SCAN is typically 20 to 30% too narrow, by our tests."], "caution": "Some of these results are doubtful; see the notes after them.", "structure": {"cell": {"a": 10.195, "c": 13.205}, "sites": [["Na", "6c", 0, 0, 0.2433], ["Na", "9d", 0.5, 0, 0.5], ["Na", "9e", 0.5, 0, 0], ["Sn", "3a", 0, 0, 0], ["Si", "18h", 0.1522, 0.8478, 0.5692], ["O", "18g", 0.2578, 0, 0.5], ["O", "18h", 0.0894, 0.9106, 0.099], ["O", "18h", 0.1125, 0.8875, 0.6761]], "relaxed_in": "r²SCAN", "starting_structure": "a calculated one from the Materials Project"}, "values": {"electron_frohlich_coupling": 3.39, "electron_polaron_binding_meV": 190, "electron_polaron_mass_m_e": 1.0, "hole_frohlich_coupling": 12.6, "hole_polaron_binding_meV": null, "hole_polaron_mass_m_e": null, "mean_longitudinal_polar_phonon_meV": 54}, "ground_state": {"method": "r²SCAN", "program": "dft", "energy_above_hull_meV_per_atom": 0, "magnetic_order": "none"}, "notes_on_the_results": {"notes": ["ε∞ is 2.54 and ε₀ is 9.00, and 1/ε∞ − 1/ε₀, as a mean over directions, is 0.280. The longitudinal polar modes that screen most lie between 15 and 142 meV. One mean stands for them only roughly.", "Electrons, at Γ: the conductivity mass is 0.50, and α uses ⟨√m⟩² = 0.50. Summed over the polar modes, α is 3.39, and with a mean phonon of 54 meV the length √(ħ/2mω) is 12.0 Å. The polaron is bound by 190 meV, and its mass is 1.0.", "Holes, at the zone-boundary point k = (0, 0, 1.5): the conductivity mass is 8.6, and α uses ⟨√m⟩² = 7.0, over 3 bands. Summed over the polar modes, α is 12.64, and with a mean phonon of 54 meV the length √(ħ/2mω) is 3.2 Å. The polaron is bound by 1060 meV, and its mass is 3700. The bands' mixing, which is left out, would make the polaron heavier. By direction and band, the masses run from about 2.7 to 19 or more, so one mass stands for them only roughly. The polaron's binding and mass count as no value, since so strongly coupled a carrier may well trap itself and hop, which a large polaron's model doesn't describe."]}, "run_times": {"this_property": ["r²SCAN DFPT Γ-point phonons, permittivity and Born charges with their ground state (33 atoms, 3×3×3 k-mesh, further k-points of its own for the field's response): 57 s on 16 vCPUs (AMD EPYC).", "r²SCAN single point with band energies, 2 runs (33 atoms, 3×3×3 k-mesh, bands at 56 k-points): 9 to 20 s each on 16 vCPUs (Intel Xeon).", "Together these used 23 vCPU-minutes."]}}